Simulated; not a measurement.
{"formula": "Rb2Ag2GeSe4", "space_group": "Fddd", "property": "effective masses", "method": {"name": "r²SCAN+rVV10 without spin–orbit coupling or phonons, as the bare bands' conductivity masses, averaged over each edge's carriers at 300 K", "program": "The DFT code and BoltzTraP2 26.3.1", "known_error": "In our tests against HSE06 with spin–orbit coupling, r²SCAN's mean masses were 8% off for the electrons of 12 semiconductors and 13% off for the holes of nine, which were mostly too light."}, "notes": ["A carrier's mass is the harmonic mean over directions.", "The distance to the next band is the least at one k-point, among the states within 0.1 eV of the edge.", "Coordinates of k are in the reciprocal axes of the conventional cell.", "The remaining notes are on the crystal's structure and ground state.", "r²SCAN+rVV10 puts Cu's and Ag's filled d levels too high, so such a compound's gap is typically 0.6 to 1.1 eV too narrow, and can close."], "values": {"electron_mass_mₑ": 0.26, "electron_masses_by_direction_mₑ": {"along c": 0.22, "along b": 0.26, "along a": 0.35}, "electron_density_of_states_mass_mₑ": 0.26, "effective_density_of_conduction_states_at_300_K_per_cm3": 3.3e+18, "conduction_bottom_at": "Γ", "distance_to_the_next_conduction_band_eV": 0.87, "hole_mass_mₑ": 1.3, "hole_masses_by_direction_mₑ": {"along c": 0.62, "along b": 1.8, "along a": 7.1}, "hole_density_of_states_mass_mₑ": 3.0, "effective_density_of_valence_states_at_300_K_per_cm3": 1.3e+20, "valence_top_at": "near k = (0.27, 0, 0)", "distance_to_the_next_valence_band_eV": 0.1}, "structure": {"origin_choice": 2, "cell": {"a": 6.597, "b": 13.865, "c": 22.554}, "sites": [["Rb", "16g", 0.125, 0.125, 0.3106], ["Ag", "16g", 0.125, 0.125, 0.5549], ["Ge", "8a", 0.125, 0.125, 0.125], ["Se", "32h", 0.0713, 0.2694, 0.4355]], "relaxed_in": "r²SCAN+rVV10", "starting_structure": "a calculated one from the Open Quantum Materials Database"}, "ground_state": {"method": "r²SCAN+rVV10", "program": "dft", "energy_above_hull_meV_per_atom": 0, "magnetic_order": "none"}, "run_times": {"this_property": ["r²SCAN+rVV10 single point with band energies, 6 runs (18 atoms, 20 k-points): from 18 s (bands at 37 k-points) to 92 s (bands at 320 k-points) on 16 vCPUs (Intel Xeon), summing to 5.5 min.", "r²SCAN+rVV10 single point with band energies (18 atoms, 20 k-points, bands at 1 k-point): 19 s on 4 vCPUs (Intel Xeon).", "BoltzTraP2, band interpolation and Boltzmann transport (18 atoms, 6 bands, 502 irreducible k-points): 13 s on 4 vCPUs (AMD EPYC).", "Together these used 89 vCPU-minutes."]}}